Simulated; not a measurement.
{"formula": "Y3TiAl8", "space_group": "R3m", "property": "relaxed structure and formation energy", "method": {"name": "r²SCAN", "program": "dft", "known_error": "On alloys and other crystals with few anions or none in our tests, it missed measured formation enthalpies by 0.05 eV per atom and volumes by 1.5% on average. Its competing phases and elements may have used any of our builds. Put on one zero, their energies agreed within 0.13 meV per atom in nine of ten, but about one magnetic run in fifty ended in another state."}, "notes": ["A learned potential took the relaxation's first steps, and DFT finished it. No distortion of lower symmetry was looked for, except any that an order of spins or orbitals brings, so the crystal may be unstable against one.", "The hull is built from a list of measured and predicted phases of these elements, in the same method. Most of those were relaxed by a learned potential and then loosely by DFT, which in a few left the potential's cell as it was.", "In our tests the cohesive energies of 22 transition metals missed by 0.4 eV per atom on average, and a compound carries its elements' errors in proportion.", "The states at the Fermi level are averaged over about 0.1 eV.", "A label such as Y1 counts that element's sites, in the structure's order.", "The formation energy is relative to hcp Y (ferromagnetic in r²SCAN, unlike the real metal; the moments lower that metal by about 40 meV per Y atom), ω-Ti (lower in r²SCAN than its usual form) and fcc Al.", "Our list of phases has no other structure of this formula, so none was compared.", "r²SCAN can give a metal moments that are too large, or that the real one lacks, and can choose the wrong order."], "values": {"formation_energy_eV_per_atom": -0.499, "energy_above_hull_meV_per_atom": 54, "cohesive_energy_eV_per_atom": 4.31, "band_gap_eV": 0.0, "states_at_fermi_level_per_eV_per_atom": 0.41, "unenhanced_sommerfeld_coefficient_mJ_per_K2_per_mol_of_atoms": 0.96, "density_g_per_cm3": 3.83, "volume_Å3_per_atom": 19.17, "magnetic_order": "antiferromagnetic", "kind_of_order_is_decided_in_this_method": true, "net_moment_μB_per_formula_unit": 0.0, "dimensions_of_bonding": 3, "is_polar": true, "nearest_neighbours_Å": {"Al–Al": 2.69, "Y–Al": 3.12, "Ti–Al": 3.16}, "neighbours": {"Y1": "12 Al (3 at 3.12 and 9 at 3.19 Å), 3 Ti at 3.33 Å and 1 Y at 3.39 Å", "Y2": "12 Al (3 at 3.20, 6 at 3.23 and 3 at 3.25 Å) and 4 Y (3 at 3.36 and 1 at 3.39 Å)", "Y3": "12 Al (6 at 3.19, 3 at 3.21 and 3 at 3.31 Å), 1 Ti at 3.28 Å and 3 Y at 3.36 Å", "Ti": "12 Al (3 at 3.16, 6 at 3.17 and 3 at 3.20 Å) and 4 Y (1 at 3.28 and 3 at 3.33 Å)", "Al1": "6 Al (3 at 2.69 and 3 at 2.70 Å), 3 Y at 3.19 Å and 3 Ti at 3.20 Å [icosahedron]", "Al2": "6 Al (3 at 2.77 and 3 at 2.78 Å) and 6 Y (3 at 3.20 and 3 at 3.21 Å) [icosahedron]", "Al3": "6 Al at 2.69 to 2.77 Å, 4 Y (1 at 3.12, 2 at 3.19 and 1 at 3.25 Å) and 2 Ti at 3.17 Å [icosahedron]", "Al4": "6 Al at 2.70 to 2.78 Å, 1 Ti at 3.16 Å and 5 Y (2 at 3.19, 2 at 3.23 and 1 at 3.31 Å) [icosahedron]"}, "lowest_mixture_of_other_formulas": [{"formula": "YAl2", "space_group": "Fd-3m", "share_of_atoms": 0.75, "formation_energy_eV_per_atom": -0.581, "structure_is_from": "the Materials Project"}, {"formula": "TiAl2", "space_group": "I4_1/amd", "share_of_atoms": 0.25, "formation_energy_eV_per_atom": -0.471, "structure_is_from": "the Materials Project"}], "energy_above_that_mixture_meV_per_atom": 54}, "structure": {"cell": {"a": 5.452, "c": 26.808}, "sites": [["Y", "3a", 0, 0, 0], ["Y", "3a", 0, 0, 0.1264], ["Y", "3a", 0, 0, 0.5041], ["Ti", "3a", 0, 0, 0.6263], ["Al", "3a", 0, 0, 0.3138], ["Al", "3a", 0, 0, 0.8143], ["Al", "9b", 0.1665, 0.8335, 0.8993], ["Al", "9b", 0.1675, 0.8325, 0.3955]], "relaxed_in": "r²SCAN", "before_relaxation": {"source": "a calculated one from the Alexandria database", "space_group": "R3m", "cell": {"a": 5.463, "c": 26.873}, "sites": [["Y", "3a", 0, 0, 0], ["Y", "3a", 0, 0, 0.1263], ["Y", "3a", 0, 0, 0.5036], ["Ti", "3a", 0, 0, 0.6263], ["Al", "3a", 0, 0, 0.3136], ["Al", "3a", 0, 0, 0.8142], ["Al", "9b", 0.1664, 0.8336, 0.8993], ["Al", "9b", 0.1676, 0.8324, 0.395]]}}, "run_times": {"relaxation_and_ground_state": ["The learned potential PET-MAD, first guess at the structure, which DFT may not use (12 atoms): 10 s on 4 vCPUs (AMD EPYC).", "r²SCAN single point, 4 runs (12 atoms): from 10 s (196 k-points, light settings) to 20 s (200 k-points, spin-polarised, light settings) on 4 vCPUs (AMD EPYC), summing to 61 s.", "r²SCAN single point, 6 runs (spin-polarised): from 12 s (24 atoms, 98 k-points, light settings) to 25 s (24 atoms, 100 k-points, light settings) on 16 vCPUs (AMD EPYC), summing to 1.9 min.", "r²SCAN relaxation (12 atoms, 196 k-points, spin-polarised, 5 steps): 19 s on 16 vCPUs (AMD EPYC).", "r²SCAN single point with band energies (24 atoms, 256 k-points, bands at 59 k-points, spin-polarised): 56 s on 16 vCPUs (AMD EPYC).", "Together these used 55 vCPU-minutes."]}}